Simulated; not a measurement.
{"formula": "ScHfAl6", "space_group": "P4/mmm", "property": "electric field gradients and quadrupole couplings", "method": {"name": "r²SCAN", "program": "dft", "known_error": "In our tests on 74 crystals, 83 quadrupole couplings of various elements lay typically 10% from the measured ones, and within 25% four times in five, though small ones can be far off."}, "notes": ["The gradients are for atoms at rest. Vzz is the tensor's principal value of largest size. A coupling is the size of eQVzz/h, for the isotope's tabulated quadrupole moment Q (Stone, IAEA, INDC(NDS)-0833, 2021). A site's number counts its element's sites in the structure's order.", "Spin–orbit coupling is left out, which can move the gradients at and beside Hf. In our tests it moved some heavy elements' by next to nothing, and Bi's in Bi₂Se₃ by over half."], "caution": "Some of these results are doubtful; see the notes after them.", "structure": {"cell": {"a": 4.071, "c": 8.151}, "sites": [["Sc", "1a", 0, 0, 0], ["Hf", "1b", 0, 0, 0.5], ["Al", "1c", 0.5, 0.5, 0], ["Al", "1d", 0.5, 0.5, 0.5], ["Al", "4i", 0, 0.5, 0.2501]], "relaxed_in": "r²SCAN", "starting_structure": "a calculated one from the Alexandria database"}, "values": {"sites": {"Sc": {"Vzz_1e21_V_per_m2": 0.79, "asymmetry": 0.0, "isotope": "45Sc", "quadrupole_coupling_size_MHz": 4.18, "highest_NQR_line_MHz": 0.896}, "Hf": {"Vzz_1e21_V_per_m2": -3.81, "asymmetry": 0.0, "isotope": "177Hf", "quadrupole_coupling_size_MHz": 310, "highest_NQR_line_MHz": 66.5}, "Al1": {"Vzz_1e21_V_per_m2": 1.83, "asymmetry": 0.0, "Vzz_axis": "along c", "isotope": "27Al", "quadrupole_coupling_size_MHz": 6.47, "highest_NQR_line_MHz": 1.94}, "Al2": {"Vzz_1e21_V_per_m2": 2.37, "asymmetry": 0.0, "Vzz_axis": "along c", "isotope": "27Al", "quadrupole_coupling_size_MHz": 8.4, "highest_NQR_line_MHz": 2.52}, "Al3": {"Vzz_1e21_V_per_m2": 2.02, "asymmetry": 0.01, "Vzz_axis": "at right angles to c", "isotope": "27Al", "quadrupole_coupling_size_MHz": 7.15, "highest_NQR_line_MHz": 2.15}}}, "ground_state": {"method": "r²SCAN", "program": "dft", "energy_above_hull_meV_per_atom": 6, "magnetic_order": "none"}, "notes_on_the_results": {"notes": ["By Löwdin's projections, Al1's p orbital along the axis of Vzz holds 0.66 electrons, and the two across it 0.80 each on average; Al2's p orbital along the axis of Vzz holds 0.62 electrons, and the two across it 0.77 each on average; Al3's p orbital along the axis of Vzz holds 0.65 electrons, and the two across it 0.78 each on average. These counts move charge from anions to cations, so they compare only between sites with like neighbours, and to about 0.03 electron. In our tests an imbalance of under 0.2 electron followed the gradient poorly.", "At Sc and Hf, a coarser mesh of k-points may change the gradient by up to a quarter, or by 0.04 × 10²¹ V/m² where it is small."]}, "run_times": {"this_property": ["r²SCAN single point with electric field gradients (8 atoms, 2,744 k-points): 9 s on 16 vCPUs (AMD EPYC).", "r²SCAN single point with electric field gradients (8 atoms, 1,352 k-points): 13 s on 4 vCPUs (AMD EPYC).", "r²SCAN single point (8 atoms, 648 k-points): 10 s on 4 vCPUs (AMD EPYC).", "Together these used 3.9 vCPU-minutes."]}}